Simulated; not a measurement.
{"formula": "C22H24N2O8", "space_group": "P-1", "property": "Bader charges", "method": {"name": "r²SCAN+rVV10, with Bader's analysis of the density", "program": "our DFT code", "known_error": "In our tests on over 100 crystals, our DFT code's and VASP's mean charges of an element differed by 0.01 e in the median, and by about 0.3 e at most, in perchlorates, where our DFT code's match a calculation with all the electrons."}, "notes": ["Sites are numbered by element in the order of the structure's list, and are given only where an element's atoms differ by 0.05 e or more.", "A Bader charge is not an oxidation state: in a salt it's usually smaller, and in an alloy it also counts how the atoms share the space.", "Our own script averages the atoms' charges, and gives any maximum of the density on a bond between two like atoms of a non-metal or metalloid to those atoms.", "The remaining notes are on the crystal's structure and ground state.", "In a crystal of molecules, the gap in r²SCAN+rVV10 was typically 35 to 45% narrower than by G₀W₀ in our tests."], "values": {"mean_charges_e": {"C": 0.39, "H": 0.16, "O": -1.25, "N": -1.3}, "charges_of_unlike_sites_e": {"C1": 1.66, "C2": -0.03, "C3": -0.03, "C4": 0.0, "C5": 0.04, "C6": -0.04, "C7": 0.55, "C8": 0.0, "C9": 1.65, "C10": -0.03, "C11": 0.56, "H1": 0.11, "H2": 0.09, "H3": 0.03, "H4": 0.63, "H5": 0.04, "H6": 0.02, "H7": 0.09, "H8": 0.66, "H9": 0.06, "H10": 0.05, "H11": 0.11, "H12": 0.08}, "mean_basin_volumes_Å3": {"C": 8.7, "H": 5.4, "O": 17.5, "N": 14.7}}, "structure": {"cell": {"a": 5.563, "b": 9.214, "c": 10.993, "alpha": 117.03, "beta": 95.55, "gamma": 86.04}, "sites": [["C", "2i", 0.0051, 0.1456, 0.3899], ["C", "2i", 0.1336, 0.6402, 0.8349], ["C", "2i", 0.1485, 0.7786, 0.9568], ["C", "2i", 0.2013, 0.8695, 0.5383], ["C", "2i", 0.2015, 0.7472, 0.388], ["C", "2i", 0.296, 0.6086, 0.7332], ["C", "2i", 0.3267, 0.894, 0.9824], ["C", "2i", 0.4098, 0.7788, 0.3244], ["C", "2i", 0.4414, 0.6572, 0.1794], ["C", "2i", 0.4732, 0.7153, 0.755], ["C", "2i", 0.4916, 0.8617, 0.8791], ["H", "2i", -0.0027, 0.5529, 0.817], ["H", "2i", 0.0259, 0.8023, 0.0351], ["H", "2i", 0.0301, 0.7532, 0.3324], ["H", "2i", 0.1316, 0.0547, 0.2103], ["H", "2i", 0.1948, 0.995, 0.5518], ["H", "2i", 0.2196, 0.6238, 0.3789], ["H", "2i", 0.2775, 0.4975, 0.6376], ["H", "2i", 0.3456, 0.4099, 0.9649], ["H", "2i", 0.3697, 0.8591, 0.5944], ["H", "2i", 0.3904, 0.8992, 0.3268], ["H", "2i", 0.3996, 0.3063, 0.3207], ["H", "2i", 0.4191, 0.2203, 0.6169], ["O", "2i", 0.0094, 0.9565, 0.7422], ["O", "2i", 0.1707, 0.2392, 0.4472], ["O", "2i", 0.3007, 0.5462, 0.1128], ["O", "2i", 0.3652, 0.32, 0.8688], ["N", "2i", 0.3397, 0.0312, 0.1008]], "relaxed_in": "r²SCAN+rVV10", "starting_structure": "a measured one from the Crystallography Open Database"}, "ground_state": {"method": "r²SCAN+rVV10", "program": "our DFT code", "energy_above_hull_meV_per_atom": 156, "magnetic_order": "none"}, "notes_on_the_results": {"notes": ["The remaining notes are on the crystal's structure and ground state.", "Its volume ends 9% smaller and its cell's b ends 8% shorter than in the measured structure from which it began. The calculation leaves out thermal and zero-point expansion."]}, "run_times": {"this_property": ["Our DFT code, r²SCAN+rVV10 single point with Bader charges (56 atoms, 84 k-points): 37 s on 16 vCPUs (Intel Xeon)."]}}